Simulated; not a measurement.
{"formula": "Mn7Pd9", "space_group": "I4/mmm", "property": "magnetocrystalline anisotropy and orbital moments", "method": {"name": "r²SCAN with spin–orbit coupling, in the projected form, by second variation, summed by tetrahedra, without the spins' canting", "program": "dft", "known_error": "On 20 ferromagnetic metals in our tests, given their measured structures and orders, it had the measured easy direction for 16 and the anisotropy constant within a factor of two for 10, but another order can reverse its sign. r²SCAN has no unique form for spins that can tilt. On 60 random magnets with small cells, in the DFT code but with smearing, older PAW data and coarser k-meshes, the spin–orbit part in its multicollinear form, which we trust less, differed from the projected form's by a median of 21%, and had the other sign for 6."}, "notes": ["The anisotropy is for 0 K, and includes the dipolar energy. We haven't tested the orbital moments against measurements.", "The remaining notes are on the crystal's structure and ground state.", "r²SCAN can give a metal moments that are too large, or that the real one lacks, and can choose the wrong order.", "r²SCAN's large moments on Mn made several metals' volumes over 5% too large in our tests."], "values": {"anisotropy_constant_MJ_per_m3": -0.76, "anisotropy_energy_meV_per_magnetic_atom": -0.16, "easy_plane_at_right_angles_to": "c", "direction_is_clear_of_the_k_point_error": true, "field_that_turns_it_out_of_the_plane_T": 8.8, "spin_magnetisation_T": 0.22, "orbital_moments_μB": {"spins along c": {"Mn1": 0.013, "Mn2": 0.012, "Mn3": 0.012, "Pd1": 0.011}, "spins along a": {"Mn1": 0.012, "Mn2": 0.012, "Mn3": 0.011, "Pd1": 0.011}}}, "structure": {"cell": {"a": 8.02, "c": 7.348}, "sites": [["Mn", "2a", 0, 0, 0], ["Mn", "4c", 0, 0.5, 0], ["Mn", "8h", 0.2588, 0.2588, 0], ["Pd", "2b", 0, 0, 0.5], ["Pd", "16n", 0, 0.2517, 0.24]], "relaxed_in": "r²SCAN", "starting_structure": "a calculated one from the Materials Cloud three-dimensional crystals database, as copied in the data set Massive Atomic Diversity"}, "ground_state": {"method": "r²SCAN", "program": "dft", "energy_above_hull_meV_per_atom": 0, "magnetic_order": "ferrimagnetic"}, "notes_on_the_results": {"notes": ["In the calculated order, spins are opposed in all of the Mn2–Mn3 pairs at 2.84 Å and in all of the Mn1–Mn3 pairs at 2.94 Å. An element's sites are numbered as they come in the structure. The real crystal's pattern can be another.", "Spin–orbit coupling is added to the collinear state by second variation. In r²SCAN the spin moments within atomic spheres are Mn1 −4.17, Mn2 −4.10, Mn3 4.14, Pd1 0.20 μB.", "The spins lie in the plane at right angles to c. Along c they cost 0.160 meV per magnetic atom more, so K = −0.76 MJ/m³.", "In meV per magnetic atom, the energy along a less that along c is made of −0.249 from spin–orbit coupling in second variation with smearing, +0.001 from removing the smearing and +0.088 from the dipolar fields between the atoms (without a sample's shape). Half the change in each element's spin–orbit energy is Mn −0.101, Pd −0.145. That splits what two elements cause together equally between them, and would add up to the first part if second order were exact.", "Orbital moments are means over a site's atoms, projected on orthogonalised (Löwdin) atomic orbitals, in second variation, and positive where parallel to the atom's spin.", "As a magnet it has no easy axis, and so no magnetic hardness.", "The dipolar part is summed over the spin density of the run without spin–orbit coupling. It leaves out each atom's field on itself, taking an atom to be all the points that lie nearest to it.", "In its projected form, r²SCAN sees the spin density only along the direction that is being tested, so a tilt of the spins away from that direction has no exchange field. Symmetry lets the spins cant when they lie along some of these directions. The projected form leaves out the energy of that canting, which can exceed the whole anisotropy, and reverse its sign.", "The finest k-mesh has 1,536 points. The directions' energies are summed on it by tetrahedra, which have no smearing but converge more slowly with the k-mesh. The density, the spin and orbital moments and the elements' shares have a Gaussian smearing of 0.1 eV. The PAW data and the cutoff, of 528 eV, are the defaults of the DFT code."]}, "run_times": {"this_property": ["r²SCAN single point (16 atoms, 192 k-points, spin-polarised): 34 s on 8 vCPUs (Intel Xeon).", "NumPy and SciPy, dipolar sum over the spin density: 10 s on 8 vCPUs (Intel Xeon).", "r²SCAN single point with force-theorem magnetic anisotropy, continued from the converged state, 2 runs (16 atoms, 192 k-points, spin-polarised): 2.6 min and 7.0 min (1,536-point k-mesh for the non-self-consistent bands) on 8 vCPUs (Intel Xeon).", "Together these used 83 vCPU-minutes."]}}